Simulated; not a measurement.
{"material": "amorphous AlSmO₃ on InAs", "family": "amorphous insulators on silicon, germanium and other cubic channels", "design": {"channel": "InAs", "host": "Sm", "guest": "Al", "share": 0.5, "nitrogen": 0}, "what": "one periodic stack of amorphous AlSmO₃ and InAs(001), with two interfaces", "formula": "Al32In48Sm32As40O108", "method": "A stack is periodic, with two abrupt interfaces on InAs(001), and has no native oxide, interlayer, hydrogen or fixed charge. Both of the channel's faces end in In. The insulator has just enough extra anions to take the electrons of the faces' cut bonds. The insulator was melted and quenched between the faces by the learned potential PET-MAD, with every mass set to 25 u, under restraints that keep the channel whole, its back bonds free of anions, the anions apart and the film unpolarised. Then r²SCAN relaxed it for up to about eight steps at one k-point, with the channel's inner planes held, and lined up the two sides by the potentials at their atoms. The insulator's edges are medians over 6 cells of the glass alone, which PET-MAD quenched and r²SCAN relaxed. They are from PBE0 with 1/ε∞ of exact exchange, in one snapshot of PET-MAD's zero-point and 300 K vibrations. The channel's edges are HSE06's at r²SCAN's lattice, with the valence edge raised as spin–orbit coupling raises r²SCAN's. The code is our DFT code, but for the channel's lattice and spin–orbit shift and the glass's ε∞, which are VASP's.", "check_against_measurements": {"summary": "This method failed its check, against internal photoemission from one group on 12 channels and photoemission from seven groups on silicon. Between channels, a change in the insulator's conduction edge over the channel's valence edge was 0.68 eV off (root mean square), where 0.5 was allowed and predicting no change gives 0.70. A change of insulator was 0.69 eV off for electrons, against 0.64, and 0.87 for holes, against 0.92. Without silica, both were about twice as far off as predicting no change. Against internal photoemission, the conduction edges of insulators other than silica lay 0.5 eV too low on silicon, on average, and 0.5 eV too high on germanium. Barriers for holes were 0.7 eV too high on average, and Al₂O₃'s and HfO₂'s on silicon 0.9 to 2.3 eV too high. Nine of the alloy channels weren't compared, SiGe among them. The channel's gap, which the barrier for electrons subtracts, is unchecked, as are the density, the permittivity and the bonds.", "properties": {}}, "known_limit": "Where our DFT code holds a lanthanide's 4f shell in the core, it uses pslibrary's PAW files with an added f projector. That projector was set by agreement with VASP, so a repeat in VASP isn't wholly independent.", "caveats": ["The potential feels no long-range field, and it sets where the ions near the interface end up, and so the interface's dipole. Melting eight pairs again in r²SCAN moved their mean barriers by up to 0.7 eV, and the standard errors leave that out.", "A stack has a gap if r²SCAN gives it over 0.3 eV at its one k-point. The others are averaged in, and the mean is unsound if they are the majority.", "The learned potential treated Sm as Y. DFT has Sm with its 4f shell in the core, so the edges leave out any 4f levels.", "By our own rule, a cell is partly crystallised if its cations' strongest Bragg peak is over half a perfect crystal's. Glassy ones have 0.15 to 0.4 of it, and some lie between.", "The hybrid's gaps of these glasses can miss those of real films by about 2 eV either way. Silica's is 9.9 eV against a measured 8.9 (Afanas'ev and Stesmans, 2000)."], "against_photoemission": "This very pair wasn't compared. In the check's Al₂O₃ on InAs, the insulator's conduction edge over the channel's valence edge is 0.26 eV above one group's measured value, and the barrier for holes is 0.80 eV above what follows from that group's gap of the insulator. This design may miss by another amount.", "this_stack": {"electron_barrier_ev": 3.895, "hole_barrier_ev": 2.097, "r2scan_gap_at_one_k_point_ev": 1.206}, "mean_of_all_stacks": {"electron_barrier_ev": 3.504, "hole_barrier_ev": 2.487, "percent_with_a_gap": 100.0}, "partly_crystallised": false, "strongest_bragg_peak_of_the_cations": 0.119, "mean_atom_of_the_channel_faces": {"bonds_to_insulator_anions": 2.312, "bonds_to_insulator_cations": 0.188, "bonds_along_the_face": 0.0, "share_with_under_four_bonds": 0.062}, "largest_force_left_ev_angstrom": 0.298, "quench_ps": 13.8, "structure_from_learned_potential": {"lattice_angstrom": [[12.219, 0.0, 0.0], [0.0, 12.219, 0.0], [0.0, 0.0, 33.357]], "sites_fractional": [["In", 0.0189, 0.0377, 0.4448], ["In", 0.2611, 0.2658, 0.4671], ["In", 0.9584, 0.492, 0.4534], ["In", 0.2743, 0.7454, 0.4819], ["In", 0.4762, 0.9863, 0.4628], ["In", 0.7697, 0.2677, 0.4591], ["In", 0.4646, 0.5215, 0.4662], ["In", 0.7703, 0.8104, 0.4491], ["As", 0.1347, 0.3931, 0.4174], ["As", 0.3767, 0.1351, 0.4163], ["As", 0.1395, 0.8737, 0.4191], ["As", 0.3634, 0.6444, 0.4146], ["As", 0.6165, 0.3847, 0.4172], ["As", 0.8669, 0.1376, 0.4067], ["As", 0.6091, 0.8895, 0.4091], ["As", 0.8719, 0.6473, 0.4086], ["In", 0.0114, 0.2621, 0.3673], ["In", 0.253, 0.0023, 0.3688], ["In", 0.0151, 0.7636, 0.3667], ["In", 0.2539, 0.5066, 0.3669], ["In", 0.5064, 0.255, 0.3682], ["In", 0.7497, 0.0029, 0.3636], ["In", 0.4981, 0.7486, 0.3654], ["In", 0.7418, 0.4973, 0.3671], ["As", 0.125, 0.125, 0.3205], ["As", 0.375, 0.375, 0.3205], ["As", 0.125, 0.625, 0.3205], ["As", 0.375, 0.875, 0.3205], ["As", 0.625, 0.125, 0.3205], ["As", 0.875, 0.375, 0.3205], ["As", 0.625, 0.625, 0.3205], ["As", 0.875, 0.875, 0.3205], ["In", 0.0, 0.0, 0.2747], ["In", 0.25, 0.25, 0.2747], ["In", 0.0, 0.5, 0.2747], ["In", 0.25, 0.75, 0.2747], ["In", 0.5, 0.0, 0.2747], ["In", 0.75, 0.25, 0.2747], ["In", 0.5, 0.5, 0.2747], ["In", 0.75, 0.75, 0.2747], ["As", 0.125, 0.375, 0.2289], ["As", 0.375, 0.125, 0.2289], ["As", 0.125, 0.875, 0.2289], ["As", 0.375, 0.625, 0.2289], ["As", 0.625, 0.375, 0.2289], ["As", 0.875, 0.125, 0.2289], ["As", 0.625, 0.875, 0.2289], ["As", 0.875, 0.625, 0.2289], ["In", 0.0, 0.25, 0.1832], ["In", 0.25, 0.0, 0.1832], ["In", 0.0, 0.75, 0.1832], ["In", 0.25, 0.5, 0.1832], ["In", 0.5, 0.25, 0.1832], ["In", 0.75, 0.0, 0.1832], ["In", 0.5, 0.75, 0.1832], ["In", 0.75, 0.5, 0.1832], ["As", 0.125, 0.125, 0.1374], ["As", 0.375, 0.375, 0.1374], ["As", 0.125, 0.625, 0.1374], ["As", 0.375, 0.875, 0.1374], ["As", 0.625, 0.125, 0.1374], ["As", 0.875, 0.375, 0.1374], ["As", 0.625, 0.625, 0.1374], ["As", 0.875, 0.875, 0.1374], ["In", 0.998, 0.0032, 0.0914], ["In", 0.2487, 0.2561, 0.0895], ["In", 0.0017, 0.5002, 0.0899], ["In", 0.2471, 0.7505, 0.093], ["In", 0.4952, 0.0089, 0.0944], ["In", 0.7427, 0.2624, 0.0897], ["In", 0.5015, 0.5, 0.0907], ["In", 0.7494, 0.7502, 0.092], ["As", 0.1335, 0.3921, 0.0405], ["As", 0.3958, 0.1454, 0.0471], ["As", 0.1258, 0.8726, 0.0464], ["As", 0.3706, 0.6268, 0.0471], ["As", 0.6247, 0.3906, 0.037], ["As", 0.8795, 0.1431, 0.0466], ["As", 0.6205, 0.8848, 0.0507], ["As", 0.8717, 0.6257, 0.0432], ["In", 0.0281, 0.2395, 0.0007], ["In", 0.2555, 0.0159, 0.0136], ["In", 0.9815, 0.7687, 0.0013], ["In", 0.2734, 0.5068, 0.9921], ["In", 0.487, 0.282, 0.9893], ["In", 0.7556, 0.0045, 0.01], ["In", 0.4964, 0.756, 0.0078], ["In", 0.7234, 0.5477, 0.9915], ["Al", 0.0744, 0.9552, 0.6735], ["Sm", 0.0601, 0.7362, 0.5681], ["O", 0.5796, 0.5398, 0.514], ["O", 0.31, 0.2412, 0.7304], ["Sm", 0.1741, 0.4938, 0.8389], ["O", 0.5665, 0.9667, 0.8242], ["Al", 0.238, 0.9572, 0.8536], ["O", 0.1477, 0.6784, 0.8737], ["O", 0.5129, 0.4627, 0.5978], ["O", 0.5643, 0.887, 0.6779], ["O", 0.631, 0.7302, 0.7273], ["Al", 0.7547, 0.6691, 0.7424], ["Al", 0.251, 0.529, 0.7501], ["Sm", 0.3275, 0.6832, 0.8981], ["O", 0.8972, 0.69, 0.8629], ["O", 0.8105, 0.346, 0.9027], ["O", 0.8052, 0.1797, 0.5168], ["O", 0.1783, 0.4937, 0.7056], ["Sm", 0.5372, 0.7143, 0.5442], ["O", 0.9874, 0.6851, 0.9433], ["O", 0.4958, 0.1865, 0.8696], ["O", 0.9068, 0.0198, 0.9089], ["O", 0.3425, 0.5118, 0.8667], ["O", 0.9729, 0.9402, 0.8342], ["Al", 0.8674, 0.6553, 0.5307], ["O", 0.3287, 0.9142, 0.4974], ["O", 0.0182, 0.4244, 0.6466], ["O", 0.2901, 0.1839, 0.5204], ["Al", 0.381, 0.9225, 0.9269], ["O", 0.6264, 0.679, 0.9796], ["O", 0.9032, 0.3135, 0.5732], ["Al", 0.1014, 0.6178, 0.9194], ["O", 0.948, 0.1812, 0.857], ["Sm", 0.5145, 0.5656, 0.8439], ["O", 0.336, 0.0533, 0.8364], ["O", 0.4398, 0.1274, 0.6703], ["Sm", 0.4014, 0.3624, 0.8982], ["O", 0.9212, 0.3393, 0.4733], ["Sm", 0.6881, 0.2819, 0.7215], ["O", 0.4083, 0.355, 0.662], ["Sm", 0.2813, 0.8633, 0.6116], ["O", 0.379, 0.3991, 0.5009], ["O", 0.8348, 0.5543, 0.4954], ["Sm", 0.5814, 0.19, 0.6327], ["Sm", 0.7315, 0.0486, 0.7968], ["O", 0.0374, 0.3815, 0.8287], ["Al", 0.7736, 0.6656, 0.8372], ["O", 0.523, 0.3327, 0.7304], ["O", 0.5451, 0.8779, 0.5128], ["Sm", 0.5418, 0.366, 0.5423], ["O", 0.1209, 0.9131, 0.5686], ["Al", 0.3432, 0.2294, 0.6784], ["O", 0.7349, 0.5785, 0.6302], ["O", 0.3864, 0.4781, 0.7381], ["O", 0.1775, 0.7094, 0.6123], ["O", 0.7271, 0.4354, 0.5699], ["O", 0.067, 0.8172, 0.6865], ["Sm", 0.4621, 0.7315, 0.6991], ["O", 0.1187, 0.3717, 0.5382], ["O", 0.3109, 0.8659, 0.8857], ["Al", 0.4745, 0.0467, 0.8514], ["Al", 0.0863, 0.0232, 0.6016], ["O", 0.7683, 0.5678, 0.9245], ["Sm", 0.5389, 0.0418, 0.7198], ["O", 0.4151, 0.8177, 0.5719], ["O", 0.4911, 0.6303, 0.9054], ["O", 0.698, 0.3619, 0.506], ["O", 0.1402, 0.0449, 0.878], ["O", 0.0387, 0.2405, 0.9395], ["O", 0.0039, 0.3474, 0.7286], ["Al", 0.5044, 0.143, 0.9201], ["O", 0.3293, 0.7841, 0.6636], ["O", 0.2218, 0.6229, 0.9496], ["O", 0.2411, 0.2871, 0.8794], ["O", 0.5882, 0.4155, 0.8809], ["Sm", 0.5929, 0.2781, 0.8202], ["O", 0.1593, 0.662, 0.518], ["O", 0.3867, 0.6378, 0.5119], ["Al", 0.8652, 0.6791, 0.9143], ["Sm", 0.3017, 0.7665, 0.782], ["Sm", 0.9984, 0.2382, 0.521], ["O", 0.9243, 0.7814, 0.5193], ["O", 0.7719, 0.5308, 0.7476], ["O", 0.8289, 0.7634, 0.7113], ["Sm", 0.1852, 0.671, 0.6759], ["Al", 0.4752, 0.4401, 0.6994], ["O", 0.7629, 0.7259, 0.7909], ["O", 0.975, 0.9816, 0.6334], ["Al", 0.3827, 0.3445, 0.7604], ["O", 0.7785, 0.9347, 0.4899], ["O", 0.2491, 0.3999, 0.7849], ["Sm", 0.185, 0.0329, 0.5211], ["O", 0.602, 0.0213, 0.6014], ["O", 0.4333, 0.7128, 0.8196], ["O", 0.7315, 0.6573, 0.5498], ["O", 0.7692, 0.3269, 0.7848], ["Al", 0.9721, 0.7457, 0.7177], ["O", 0.1187, 0.1565, 0.4751], ["O", 0.8879, 0.9023, 0.9861], ["O", 0.4407, 0.8511, 0.7511], ["O", 0.3354, 0.0201, 0.5702], ["Sm", 0.2427, 0.5006, 0.534], ["O", 0.1796, 0.9932, 0.6407], ["Sm", 0.1262, 0.3208, 0.6054], ["Al", 0.3896, 0.1466, 0.554], ["Al", 0.8352, 0.9266, 0.9373], ["O", 0.5909, 0.4587, 0.7993], ["O", 0.4848, 0.0042, 0.9048], ["Al", 0.6189, 0.4901, 0.637], ["O", 0.1603, 0.1403, 0.9936], ["O", 0.3867, 0.2046, 0.9407], ["O", 0.8855, 0.1018, 0.7722], ["O", 0.0695, 0.0495, 0.7116], ["O", 0.1848, 0.8818, 0.8133], ["O", 0.6282, 0.7794, 0.6026], ["Al", 0.0371, 0.4669, 0.699], ["Sm", 0.9467, 0.2677, 0.7919], ["O", 0.1101, 0.1645, 0.7824], ["O", 0.7247, 0.0148, 0.9489], ["O", 0.0038, 0.6102, 0.7033], ["O", 0.6167, 0.1561, 0.7678], ["Sm", 0.8788, 0.4699, 0.6072], ["O", 0.3904, 0.4136, 0.9631], ["Sm", 0.0265, 0.9972, 0.7728], ["O", 0.4481, 0.8144, 0.9506], ["O", 0.6794, 0.9368, 0.7462], ["Al", 0.9939, 0.0476, 0.8687], ["O", 0.4944, 0.0774, 0.5243], ["O", 0.0935, 0.1449, 0.5742], ["O", 0.949, 0.5888, 0.5666], ["O", 0.2111, 0.2406, 0.6565], ["Sm", 0.2052, 0.1562, 0.9289], ["Al", 0.7317, 0.4649, 0.7908], ["O", 0.4292, 0.2591, 0.5848], ["Al", 0.8591, 0.9091, 0.617], ["Al", 0.6219, 0.9037, 0.6299], ["Al", 0.7272, 0.4557, 0.8891], ["O", 0.1875, 0.6156, 0.7906], ["O", 0.4179, 0.282, 0.8059], ["Sm", 0.1286, 0.2212, 0.718], ["O", 0.8757, 0.7694, 0.6054], ["O", 0.3022, 0.6654, 0.7282], ["O", 0.7067, 0.1524, 0.85], ["O", 0.7691, 0.5179, 0.8405], ["O", 0.6055, 0.208, 0.9477], ["O", 0.789, 0.7982, 0.922], ["Sm", 0.2512, 0.2219, 0.819], ["O", 0.5305, 0.5517, 0.6742], ["O", 0.0759, 0.4878, 0.9032], ["Al", 0.7695, 0.2954, 0.5507], ["O", 0.8294, 0.9659, 0.5688], ["O", 0.6454, 0.7067, 0.8553], ["O", 0.9989, 0.0069, 0.5071], ["Al", 0.7485, 0.6999, 0.6022], ["O", 0.66, 0.137, 0.6865], ["Al", 0.7047, 0.8516, 0.7037], ["Al", 0.394, 0.3875, 0.6116], ["Al", 0.4271, 0.9327, 0.5404], ["Sm", 0.6795, 0.0505, 0.5418], ["Sm", 0.9889, 0.341, 0.8896], ["Sm", 0.0377, 0.7706, 0.8269], ["Sm", 0.5778, 0.8109, 0.7921], ["Al", 0.8911, 0.9226, 0.5227], ["O", 0.0047, 0.8049, 0.7645], ["Sm", 0.6074, 0.7495, 0.9189], ["O", 0.6556, 0.3599, 0.6572], ["O", 0.27, 0.4367, 0.5949], ["O", 0.7551, 0.9063, 0.6538], ["O", 0.2872, 0.9967, 0.9533], ["Al", 0.7185, 0.5072, 0.5226], ["O", 0.6515, 0.226, 0.5698], ["Sm", 0.7751, 0.1652, 0.9065]]}, "structure_after_r2scan": {"lattice_angstrom": [[12.219, 0.0, 0.0], [0.0, 12.219, 0.0], [0.0, 0.0, 33.357]], "sites_fractional": [["In", 0.019, 0.0121, 0.4414], ["In", 0.245, 0.2655, 0.4744], ["In", 0.9636, 0.4717, 0.453], ["In", 0.2938, 0.7194, 0.4747], ["In", 0.4701, 0.013, 0.4582], ["In", 0.7782, 0.2426, 0.4572], ["In", 0.4799, 0.4934, 0.4621], ["In", 0.7629, 0.7892, 0.4471], ["As", 0.1345, 0.3823, 0.416], ["As", 0.3597, 0.146, 0.4132], ["As", 0.1473, 0.8578, 0.4164], ["As", 0.3776, 0.6225, 0.4104], ["As", 0.6251, 0.3689, 0.4158], ["As", 0.8712, 0.1187, 0.4038], ["As", 0.602, 0.8866, 0.412], ["As", 0.8728, 0.6339, 0.4094], ["In", 0.0087, 0.2571, 0.3675], ["In", 0.2519, 0.0007, 0.3684], ["In", 0.0097, 0.7569, 0.3668], ["In", 0.249, 0.5003, 0.366], ["In", 0.502, 0.2508, 0.3675], ["In", 0.74, 0.9927, 0.3638], ["In", 0.497, 0.7484, 0.3649], ["In", 0.7417, 0.4961, 0.3674], ["As", 0.125, 0.125, 0.3205], ["As", 0.375, 0.375, 0.3205], ["As", 0.125, 0.625, 0.3205], ["As", 0.375, 0.875, 0.3205], ["As", 0.625, 0.125, 0.3205], ["As", 0.875, 0.375, 0.3205], ["As", 0.625, 0.625, 0.3205], ["As", 0.875, 0.875, 0.3205], ["In", 0.0, 0.0, 0.2747], ["In", 0.25, 0.25, 0.2747], ["In", 0.0, 0.5, 0.2747], ["In", 0.25, 0.75, 0.2747], ["In", 0.5, 0.0, 0.2747], ["In", 0.75, 0.25, 0.2747], ["In", 0.5, 0.5, 0.2747], ["In", 0.75, 0.75, 0.2747], ["As", 0.125, 0.375, 0.2289], ["As", 0.375, 0.125, 0.2289], ["As", 0.125, 0.875, 0.2289], ["As", 0.375, 0.625, 0.2289], ["As", 0.625, 0.375, 0.2289], ["As", 0.875, 0.125, 0.2289], ["As", 0.625, 0.875, 0.2289], ["As", 0.875, 0.625, 0.2289], ["In", 0.0, 0.25, 0.1832], ["In", 0.25, 0.0, 0.1832], ["In", 0.0, 0.75, 0.1832], ["In", 0.25, 0.5, 0.1832], ["In", 0.5, 0.25, 0.1832], ["In", 0.75, 0.0, 0.1832], ["In", 0.5, 0.75, 0.1832], ["In", 0.75, 0.5, 0.1832], ["As", 0.125, 0.125, 0.1374], ["As", 0.375, 0.375, 0.1374], ["As", 0.125, 0.625, 0.1374], ["As", 0.375, 0.875, 0.1374], ["As", 0.625, 0.125, 0.1374], ["As", 0.875, 0.375, 0.1374], ["As", 0.625, 0.625, 0.1374], ["As", 0.875, 0.875, 0.1374], ["In", 0.9986, 0.999, 0.0915], ["In", 0.2468, 0.2547, 0.0901], ["In", 0.0009, 0.4989, 0.0903], ["In", 0.2506, 0.7469, 0.0936], ["In", 0.5015, 0.0012, 0.0955], ["In", 0.7451, 0.2577, 0.0899], ["In", 0.5055, 0.4943, 0.0909], ["In", 0.7521, 0.7458, 0.092], ["As", 0.1249, 0.3812, 0.0412], ["As", 0.3931, 0.1348, 0.0513], ["As", 0.1225, 0.8625, 0.0478], ["As", 0.3649, 0.6119, 0.0488], ["As", 0.6237, 0.3783, 0.0378], ["As", 0.8687, 0.1258, 0.0462], ["As", 0.6115, 0.8676, 0.051], ["As", 0.8652, 0.6138, 0.0439], ["In", 0.0207, 0.2209, 0.0034], ["In", 0.2532, 0.007, 0.0179], ["In", 0.9844, 0.7496, 0.003], ["In", 0.2704, 0.4863, 0.9945], ["In", 0.4851, 0.2551, 0.9937], ["In", 0.7494, 0.9788, 0.0101], ["In", 0.4909, 0.7339, 0.0076], ["In", 0.7145, 0.5354, 0.9919], ["Al", 0.084, 0.9214, 0.6694], ["Sm", 0.0791, 0.7098, 0.565], ["O", 0.5946, 0.5087, 0.5112], ["O", 0.313, 0.2074, 0.7259], ["Sm", 0.1807, 0.4695, 0.8415], ["O", 0.5521, 0.9489, 0.826], ["Al", 0.225, 0.9323, 0.8551], ["O", 0.1453, 0.653, 0.8731], ["O", 0.5246, 0.4245, 0.5959], ["O", 0.5806, 0.8461, 0.6808], ["O", 0.646, 0.6977, 0.7362], ["Al", 0.7756, 0.6442, 0.7489], ["Al", 0.2612, 0.4892, 0.7496], ["Sm", 0.3327, 0.6637, 0.8988], ["O", 0.8987, 0.6471, 0.8689], ["O", 0.8079, 0.3179, 0.902], ["O", 0.8161, 0.1502, 0.5151], ["O", 0.1804, 0.4514, 0.707], ["Sm", 0.5539, 0.6798, 0.5432], ["O", 0.9908, 0.6584, 0.9469], ["O", 0.4869, 0.1608, 0.8749], ["O", 0.901, 0.9828, 0.909], ["O", 0.3504, 0.4858, 0.869], ["O", 0.9451, 0.9152, 0.8301], ["Al", 0.8792, 0.626, 0.5309], ["O", 0.3531, 0.8904, 0.4886], ["O", 0.0322, 0.3842, 0.6469], ["O", 0.2994, 0.1492, 0.5155], ["Al", 0.3662, 0.8997, 0.9303], ["O", 0.627, 0.6725, 0.9793], ["O", 0.9206, 0.2836, 0.5718], ["Al", 0.1005, 0.5946, 0.9195], ["O", 0.9353, 0.1463, 0.8552], ["Sm", 0.5208, 0.5402, 0.845], ["O", 0.3241, 0.0289, 0.841], ["O", 0.4412, 0.0811, 0.6695], ["Sm", 0.4048, 0.336, 0.904], ["O", 0.9305, 0.3138, 0.4685], ["Sm", 0.7091, 0.2383, 0.7229], ["O", 0.4247, 0.3076, 0.6585], ["Sm", 0.304, 0.8344, 0.6117], ["O", 0.3868, 0.3763, 0.4971], ["O", 0.8439, 0.5275, 0.4949], ["Sm", 0.5868, 0.1556, 0.633], ["Sm", 0.753, 0.0099, 0.8026], ["O", 0.0678, 0.3282, 0.8298], ["Al", 0.7796, 0.6379, 0.8401], ["O", 0.5321, 0.2853, 0.7295], ["O", 0.5686, 0.8612, 0.52], ["Sm", 0.5509, 0.3244, 0.5369], ["O", 0.1434, 0.8852, 0.5654], ["Al", 0.3494, 0.1875, 0.6752], ["O", 0.7403, 0.5445, 0.6309], ["O", 0.3934, 0.4331, 0.7331], ["O", 0.2047, 0.6659, 0.6068], ["O", 0.7403, 0.4019, 0.5697], ["O", 0.0772, 0.7812, 0.6797], ["Sm", 0.4771, 0.683, 0.7015], ["O", 0.1485, 0.3385, 0.5256], ["O", 0.2961, 0.8471, 0.8888], ["Al", 0.4622, 0.0242, 0.8551], ["Al", 0.1009, 0.9916, 0.598], ["O", 0.7703, 0.5328, 0.9291], ["Sm", 0.5389, 0.0096, 0.7242], ["O", 0.4054, 0.7703, 0.5622], ["O", 0.506, 0.6165, 0.9065], ["O", 0.7164, 0.3318, 0.505], ["O", 0.1234, 0.0158, 0.8778], ["O", 0.018, 0.1993, 0.9425], ["O", 0.9943, 0.321, 0.7273], ["Al", 0.5011, 0.1128, 0.925], ["O", 0.3461, 0.7419, 0.6633], ["O", 0.2211, 0.5926, 0.9493], ["O", 0.2362, 0.2651, 0.8855], ["O", 0.5858, 0.3894, 0.8853], ["Sm", 0.5922, 0.2395, 0.8213], ["O", 0.1761, 0.6471, 0.5115], ["O", 0.4044, 0.6094, 0.5047], ["Al", 0.8668, 0.6421, 0.9195], ["Sm", 0.2885, 0.7385, 0.7815], ["Sm", 0.0, 0.1955, 0.5163], ["O", 0.9329, 0.7517, 0.5175], ["O", 0.7804, 0.5051, 0.7538], ["O", 0.8393, 0.7333, 0.7128], ["Sm", 0.198, 0.627, 0.6724], ["Al", 0.4894, 0.3917, 0.6974], ["O", 0.8197, 0.6976, 0.7956], ["O", 0.9885, 0.9456, 0.6285], ["Al", 0.3897, 0.3018, 0.7581], ["O", 0.7895, 0.9093, 0.4873], ["O", 0.2648, 0.3685, 0.7848], ["Sm", 0.1979, 0.9973, 0.5133], ["O", 0.6097, 0.9836, 0.6027], ["O", 0.4194, 0.6916, 0.8245], ["O", 0.7459, 0.6218, 0.5519], ["O", 0.769, 0.2989, 0.7898], ["Al", 0.9837, 0.7136, 0.7128], ["O", 0.1248, 0.1283, 0.4693], ["O", 0.888, 0.8819, 0.9883], ["O", 0.4376, 0.8193, 0.7508], ["O", 0.3677, 0.9875, 0.5629], ["Sm", 0.2624, 0.4885, 0.5334], ["O", 0.191, 0.9641, 0.6381], ["Sm", 0.1363, 0.2854, 0.6002], ["Al", 0.4053, 0.1186, 0.5471], ["Al", 0.8346, 0.8923, 0.9394], ["O", 0.5847, 0.4236, 0.7983], ["O", 0.4764, 0.9751, 0.9086], ["Al", 0.6288, 0.4509, 0.6356], ["O", 0.1647, 0.1385, 0.9991], ["O", 0.3856, 0.1742, 0.947], ["O", 0.8865, 0.0795, 0.766], ["O", 0.0727, 0.0169, 0.7066], ["O", 0.1697, 0.8614, 0.8144], ["O", 0.6344, 0.7454, 0.6051], ["Al", 0.0398, 0.435, 0.6983], ["Sm", 0.9484, 0.2414, 0.7906], ["O", 0.1132, 0.1352, 0.7779], ["O", 0.7134, 0.9674, 0.9491], ["O", 0.0071, 0.577, 0.6981], ["O", 0.6335, 0.12, 0.7699], ["Sm", 0.8923, 0.4436, 0.6078], ["O", 0.3917, 0.3904, 0.9694], ["Sm", 0.0346, 0.9679, 0.7698], ["O", 0.4309, 0.788, 0.9521], ["O", 0.6878, 0.903, 0.7499], ["Al", 0.9802, 0.0144, 0.8674], ["O", 0.5182, 0.098, 0.5128], ["O", 0.1065, 0.1113, 0.5701], ["O", 0.9697, 0.5553, 0.563], ["O", 0.2214, 0.203, 0.651], ["Sm", 0.1966, 0.129, 0.9313], ["Al", 0.7256, 0.4345, 0.7932], ["O", 0.4337, 0.2247, 0.5814], ["Al", 0.8692, 0.8728, 0.6158], ["Al", 0.6353, 0.8708, 0.6326], ["Al", 0.7236, 0.4279, 0.8926], ["O", 0.1889, 0.5773, 0.7881], ["O", 0.4174, 0.2277, 0.802], ["Sm", 0.1285, 0.1957, 0.7126], ["O", 0.8835, 0.7315, 0.6062], ["O", 0.3107, 0.6237, 0.7283], ["O", 0.6995, 0.112, 0.8554], ["O", 0.7527, 0.4936, 0.8434], ["O", 0.6043, 0.1747, 0.9529], ["O", 0.7934, 0.7627, 0.925], ["Sm", 0.2395, 0.2019, 0.8211], ["O", 0.5393, 0.5081, 0.673], ["O", 0.0666, 0.4663, 0.9031], ["Al", 0.7828, 0.2633, 0.551], ["O", 0.8405, 0.927, 0.5674], ["O", 0.6523, 0.696, 0.8516], ["O", 0.0036, 0.9812, 0.5044], ["Al", 0.7549, 0.6667, 0.6042], ["O", 0.6668, 0.0937, 0.6873], ["Al", 0.7149, 0.8198, 0.7068], ["Al", 0.4054, 0.35, 0.6091], ["Al", 0.4335, 0.8858, 0.5342], ["Sm", 0.6837, 0.0142, 0.5398], ["Sm", 0.99, 0.3088, 0.8909], ["Sm", 0.0166, 0.7382, 0.8243], ["Sm", 0.5699, 0.7906, 0.7953], ["Al", 0.8995, 0.8919, 0.5205], ["O", 0.0297, 0.7713, 0.7582], ["Sm", 0.6057, 0.7571, 0.9175], ["O", 0.6675, 0.3249, 0.6581], ["O", 0.2821, 0.405, 0.5941], ["O", 0.7698, 0.8734, 0.6546], ["O", 0.2743, 0.9711, 0.9581], ["Al", 0.7313, 0.4746, 0.5227], ["O", 0.6669, 0.1933, 0.5706], ["Sm", 0.7738, 0.1349, 0.9116]]}, "definitions": "The barrier for holes is the channel's valence edge less the insulator's, and that for electrons is the insulator's conduction edge less the channel's. By our own rule, the glass's valence edge passes over one filled level for every 20 anions, which in oxides usually puts it 0.2 to 0.7 eV under the highest, and with nitrogen can put it further. Its conduction edge passes over up to as many empty levels that are spread over fewer than ten atoms.", "run_times": ["r²SCAN and HSE06 on the channel's crystal in our DFT code (8 atoms): 52 s on 16 vCPUs (AMD EPYC).", "melt, quench and vibrations of the glass with PET-MAD, 6 runs (105 atoms): 2,243 to 2,611 s each on 4 vCPUs (AMD EPYC).", "r²SCAN relaxation of the glass in our DFT code, 6 runs (105 atoms): 200 to 678 s each on 16 vCPUs (AMD EPYC, Intel Xeon).", "levels of the glass in our DFT code, once with HSE06 and twice with dielectric-dependent PBE0, 6 runs (105 atoms): 163 to 250 s each on 16 vCPUs (AMD EPYC).", "melt and quench of the insulator on the channel with PET-MAD, 10 runs (260 atoms): 699 to 1,397 s each on 16 vCPUs (AMD EPYC, Intel Xeon).", "r²SCAN relaxation of the stack in our DFT code, 10 runs (260 atoms): 432 to 1,750 s each on 16 vCPUs (AMD EPYC, Intel Xeon)."]}